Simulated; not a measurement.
{"formula": "Sr3CaMn2O8", "space_group": "P4mm", "property": "relaxed structure and formation energy", "method": {"name": "r²SCAN+U (U = 1.7 eV on Mn)", "program": "dft", "known_error": "On oxides and halides with a U in our tests, it missed measured formation enthalpies by 0.03 eV per atom and volumes by 1% on average. Its competing phases and elements may have used any of our builds. Put on one zero, their energies agreed within 0.13 meV per atom in nine of ten, but about one magnetic run in fifty ended in another state."}, "notes": ["A learned potential took the relaxation's first steps, and DFT finished it. No distortion of lower symmetry was looked for, except any that an order of spins or orbitals brings, so the crystal may be unstable against one.", "The hull is built from a list of measured and predicted phases of these elements, in the same method. Most of those were relaxed by a learned potential and then loosely by DFT, which in a few left the potential's cell as it was.", "The energies of the metals with a U, and of O₂, F₂ and Cl₂, each have a shift that is fitted to measured formation enthalpies.", "A label such as Sr1 counts that element's sites, in the structure's order.", "The formation energy is relative to fcc Sr (ferromagnetic in r²SCAN, unlike the real metal; the moments lower that metal by about 8 meV per Sr atom), fcc Ca, Mn's fitted energy and O₂'s fitted energy.", "Our list of phases has no other structure of this formula, so none was compared.", "The relaxed crystal is itself among the listed phases, one from the Materials Project.", "Its gap is called direct or indirect in the zone of the magnetic cell, which is twice as large as the crystal's primitive cell and folds its bands.", "In our tests on oxides, the gap in r²SCAN with a U missed measured ones by 0.5 eV on average, and was about as often too wide as too narrow.", "r²SCAN+U can choose the wrong magnetic order, or give one to a crystal that really has none."], "values": {"formation_energy_eV_per_atom": -2.742, "energy_above_hull_meV_per_atom": 14, "band_gap_eV": 1.25, "gap_is_direct": true, "least_direct_gap_eV": 1.25, "density_g_per_cm3": 5.13, "volume_Å3_per_atom": 12.49, "magnetic_order": "antiferromagnetic", "kind_of_order_is_decided_in_this_method": true, "net_moment_μB_per_formula_unit": 0.0, "dimensions_of_bonding": 3, "is_polar": true, "nearest_neighbours_Å": {"Mn–O": 1.88, "Ca–O": 2.39, "Sr–O": 2.39}, "neighbours": {"Sr1 and Sr2": "9 O at 2.39 to 2.67 Å", "Sr3": "9 O (1 at 2.51, 4 at 2.64 and 4 at 2.67 Å)", "Ca": "9 O (1 at 2.39, 4 at 2.52 and 4 at 2.67 Å)", "Mn1 and Mn2": "6 O at 1.88 to 1.97 Å [MnO₆ octahedron]", "O1 and O3": "1 Mn at 1.95 Å and 5 Sr at 2.51 to 2.67 Å", "O2": "1 Mn at 1.89 Å, 1 Sr at 2.39 Å and 4 Ca at 2.67 Å", "O4": "1 Mn at 1.97 Å, 1 Ca at 2.39 Å and 4 Sr at 2.67 Å", "O5": "2 Mn at 1.88 Å (179° apart) and 4 Sr (2 at 2.60 and 2 at 2.61 Å)", "O6": "2 Mn at 1.88 Å (178° apart), 2 Ca at 2.52 Å and 2 Sr at 2.64 Å"}, "shortest_distances_of_other_pairs_Å": {"Ca–Mn": 3.16, "Sr–Mn": 3.21, "Sr–Ca": 3.52, "Sr–Sr": 3.6, "Ca–Ca": 3.77, "Mn–Mn": 3.77}, "lowest_mixture_of_other_formulas": [{"formula": "Sr7Mn4O15", "space_group": "P2_1/c", "share_of_atoms": 0.796, "formation_energy_eV_per_atom": -2.709, "structure_is_from": "the Materials Project"}, {"formula": "Ca2MnO4", "space_group": "I4_1/acd", "share_of_atoms": 0.143, "formation_energy_eV_per_atom": -2.784, "structure_is_from": "the Materials Project"}, {"formula": "CaO", "space_group": "Fm-3m", "share_of_atoms": 0.061, "formation_energy_eV_per_atom": -3.293, "structure_is_from": "the Materials Project"}], "energy_above_that_mixture_meV_per_atom": 14}, "structure": {"cell": {"a": 3.765, "c": 12.336}, "sites": [["Sr", "1a", 0, 0, 0], ["Sr", "1a", 0, 0, 0.292], ["Sr", "1b", 0.5, 0.5, 0.5061], ["Ca", "1b", 0.5, 0.5, 0.7916], ["Mn", "1a", 0, 0, 0.6535], ["Mn", "1b", 0.5, 0.5, 0.1448], ["O", "1a", 0, 0, 0.4952], ["O", "1a", 0, 0, 0.8066], ["O", "1b", 0.5, 0.5, 0.3029], ["O", "1b", 0.5, 0.5, 0.9855], ["O", "2c", 0.5, 0, 0.1457], ["O", "2c", 0.5, 0, 0.6557]], "relaxed_in": "r²SCAN+U (U = 1.7 eV on Mn)", "before_relaxation": {"source": "a calculated one from the Materials Project", "space_group": "P4mm", "cell": {"a": 3.826, "c": 12.447}, "sites": [["Sr", "1a", 0, 0, 0], ["Sr", "1a", 0, 0, 0.2933], ["Sr", "1b", 0.5, 0.5, 0.5074], ["Ca", "1b", 0.5, 0.5, 0.7916], ["Mn", "1a", 0, 0, 0.6537], ["Mn", "1b", 0.5, 0.5, 0.1454], ["O", "1a", 0, 0, 0.4948], ["O", "1a", 0, 0, 0.8077], ["O", "1b", 0.5, 0.5, 0.3046], ["O", "1b", 0.5, 0.5, 0.9854], ["O", "2c", 0.5, 0, 0.1465], ["O", "2c", 0.5, 0, 0.6565]]}}, "notes_on_the_results": {"notes": ["Through its 9 O, Sr1 shares faces with 5 Sr and 4 Mn, edges with 4 Ca, and corners with 8 Sr and 1 Mn. Through its 9 O, Sr2 shares faces with 5 Sr and 4 Mn, edges with 4 Sr, and corners with 8 Sr and 1 Mn. Through its 9 O, Sr3 shares faces with 4 Sr, 1 Ca and 4 Mn, edges with 4 Sr, and corners with 4 Sr, 4 Ca and 1 Mn. Through its 9 O, Ca shares faces with 1 Sr, 4 Ca and 4 Mn, edges with 4 Sr, and corners with 4 Sr, 4 Ca and 1 Mn. Through its 6 O, Mn1 shares faces with 4 Sr and 4 Ca, and corners with 2 Sr and 4 Mn (Mn–O–Mn 178°). Through its 6 O, Mn2 shares faces with 8 Sr, and corners with 1 Sr, 1 Ca and 4 Mn (Mn–O–Mn 179°).", "Occupations of the d shells' natural orbitals, out of 1 for each spin, with U = 1.7 eV on Mn: Mn1, majority 0.99 × 3, 0.50, 0.43 and minority 0.34, 0.30, 0.16, 0.15 × 2; Mn2, majority 0.99 × 3, 0.50, 0.43 and minority 0.33, 0.30, 0.16 × 3."]}, "run_times": {"relaxation_and_ground_state": ["r²SCAN+U single point, 17 runs: from 11 s (14 atoms, 64 k-points, light settings) to 47 s (14 atoms, 256 k-points, spin-polarised) on 4 vCPUs (AMD EPYC), summing to 8.1 min.", "r²SCAN+U single point, 8 runs (spin-polarised): from 18 s (28 atoms, 32 k-points, light settings) to 34 s (56 atoms, 16 k-points, light settings) on 16 vCPUs (AMD EPYC), summing to 3.5 min.", "r²SCAN+U search for the lowest filling of the orbitals (14 atoms, 16 k-points, spin-polarised, light settings): 52 s on 4 vCPUs (AMD EPYC).", "r²SCAN+U relaxation, 2 runs (spin-polarised, 5 steps): 25 s (14 atoms, 196 k-points) and 28 s (28 atoms, 32 k-points) on 16 vCPUs (AMD EPYC).", "r²SCAN+U single point with band energies, 2 runs (28 atoms, 100 k-points, spin-polarised): 28 s (bands at 4 k-points) and 55 s (bands at 41 k-points) on 16 vCPUs (AMD EPYC).", "Together these used 2.1 vCPU-hours."]}}